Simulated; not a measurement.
{"formula": "Na2TlYBr6", "space_group": "R3", "property": "electric field gradients and quadrupole couplings", "method": {"name": "r²SCAN+rVV10", "program": "dft", "known_error": "In our tests on 74 crystals, 83 quadrupole couplings of various elements lay typically 10% from the measured ones, and within 25% four times in five, though small ones can be far off."}, "notes": ["The gradients are for atoms at rest. Vzz is the tensor's principal value of largest size. A coupling is the size of eQVzz/h, for the isotope's tabulated quadrupole moment Q (Stone, IAEA, INDC(NDS)-0833, 2021). A site's number counts its element's sites in the structure's order.", "Spin–orbit coupling is left out, which can move the gradients at and beside Tl. In our tests it moved some heavy elements' by next to nothing, and Bi's in Bi₂Se₃ by over half.", "We haven't compared a gradient at Tl with measurement, so the known error doesn't cover it.", "The remaining notes are on the crystal's structure and ground state.", "The gap of a halide in r²SCAN+rVV10 is typically 25 to 35% too narrow, by our tests.", "With spin–orbit coupling a gap in r²SCAN+rVV10 is usually too narrow, so it needn't be nearer the real one than the gap without."], "values": {"sites": {"Na1": {"Vzz_1e21_V_per_m2": 0.091, "asymmetry": 0.0, "isotope": "23Na", "quadrupole_coupling_size_MHz": 0.229, "highest_NQR_line_MHz": 0.114}, "Na2": {"Vzz_1e21_V_per_m2": -0.018, "asymmetry": 0.0, "isotope": "23Na", "quadrupole_coupling_size_MHz": 0.046, "highest_NQR_line_MHz": 0.023}, "Tl": {"Vzz_1e21_V_per_m2": 5.34, "asymmetry": 0.0}, "Y": {"Vzz_1e21_V_per_m2": -0.35, "asymmetry": 0.0}, "Br1": {"Vzz_1e21_V_per_m2": 9.26, "asymmetry": 0.68, "Vzz_axis": "towards a neighbouring Y", "isotope": "79Br", "quadrupole_coupling_size_MHz": 69.1, "highest_NQR_line_MHz": 37.1}, "Br2": {"Vzz_1e21_V_per_m2": 7.21, "asymmetry": 0.44, "Vzz_axis": "at 15° to its shortest bond (to Y)", "isotope": "79Br", "quadrupole_coupling_size_MHz": 53.9, "highest_NQR_line_MHz": 27.8}}}, "structure": {"cell": {"a": 7.424, "c": 20.285}, "sites": [["Na", "3a", 0, 0, 0], ["Na", "3a", 0, 0, 0.4826], ["Tl", "3a", 0, 0, 0.1951], ["Y", "3a", 0, 0, 0.6744], ["Br", "9b", 0.0062, 0.3237, 0.7468], ["Br", "9b", 0.0171, 0.6106, 0.2528]], "relaxed_in": "r²SCAN+rVV10", "starting_structure": "a calculated one from the Alexandria database"}, "ground_state": {"method": "r²SCAN+rVV10", "program": "dft", "energy_above_hull_meV_per_atom": 33, "magnetic_order": "none"}, "notes_on_the_results": {"notes": ["By Löwdin's projections, Br1's p orbital along the axis of Vzz holds 1.78 electrons, and the two across it 1.88 each on average; Br2's p orbital along the axis of Vzz holds 1.77 electrons, and the two across it 1.87 each on average. These counts move charge from anions to cations, so they compare only between sites with like neighbours, and to about 0.03 electron. In our tests an imbalance of under 0.2 electron followed the gradient poorly."]}, "run_times": {"this_property": ["r²SCAN+rVV10 single point with electric field gradients (10 atoms, 5×5×5 k-mesh): 46 s on 4 vCPUs (AMD EPYC).", "r²SCAN+rVV10 single point (10 atoms, 5×5×5 k-mesh): 33 s on 4 vCPUs (Intel Xeon).", "Together these used 5.3 vCPU-minutes."]}}